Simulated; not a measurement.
{"formula": "Bi6SeO12", "space_group": "R-3", "property": "surface energy and band edges", "of": {"face": "(2 1 -3 4)", "termination": "2 O, with 3 O at 0.16 Å beneath it as cut"}, "method": {"name": "r²SCAN on a slab, with HSE06 for the band edges that are marked so", "program": "dft", "known_error": "In our tests on ten faces, ionisation energies were on average 0.4 eV off in HSE06 and 0.8 in r²SCAN, and up to 1.1 and 1.7 too low (MgO), and seven faces' affinities 0.3 and 0.4 eV off on average, and up to 0.9 and 1.2; the surface energy is untested."}, "notes": ["The band edges are the crystal's own, and leave out the face's states in the gap.", "The slab is bare and stoichiometric. A learned potential (PET-OMat) chose its cut and starting positions, from which r²SCAN relaxed it, with its middle held. A reconstruction may have been missed.", "The remaining notes are on the crystal's structure and ground state.", "With spin–orbit coupling a gap in r²SCAN is usually too narrow, so it needn't be nearer the real one than the gap without."], "caution": "Some of these results are doubtful; see the notes after them.", "structure": {"cell": {"a": 10.412, "c": 9.186}, "sites": [["Bi", "18f", 0.0471, 0.2372, 0.6597], ["Se", "3a", 0, 0, 0], ["O", "18f", 0.0363, 0.161, 0.8894], ["O", "18f", 0.0399, 0.203, 0.3922]], "relaxed_in": "r²SCAN", "starting_structure": "a calculated one from the Alexandria database", "slab": {"atoms": 171, "thickness_A": 17.1, "surface_cell": {"a": 6.75, "b": 22.52, "gamma": 83.4}}}, "values": {"surface_energy_J_per_m2": 0.31, "ionisation_energy_eV": 5.68, "electron_affinity_eV": 3.4, "ionisation_energy_hse06_eV": 6.11, "electron_affinity_hse06_eV": 3.09, "gap_at_face_eV": 1.86, "filled_surface_states_above_valence_top_eV": 0.27, "empty_surface_states_below_conduction_bottom_eV": 0.16, "tensile_surface_stress_averaged_over_directions_N_per_m": -0.4, "outer_atoms_move_out_from_slab_middle_A": {"O": {"least": -0.94, "greatest": 0.57}}}, "ground_state": {"method": "r²SCAN", "program": "dft", "energy_above_hull_meV_per_atom": 103, "magnetic_order": "none"}, "notes_on_the_results": {"notes": ["Relaxing forms new Bi–O bonds of 2.04 Å in place of severed ones.", "It moves O atoms by up to 2.0 Å, so the values are of a face that has rearranged, and may no longer end as it was cut.", "The surface energy isn't converged with thickness: a thinner slab gives 0.37 J/m².", "The surface stress isn't converged with thickness: a thinner slab gives -0.1 N/m.", "The cut breaks 11.9 Bi–O (2.17 to 2.67 Å) and 1.3 Se–O (1.83 Å) bonds per nm², besides 2.6 Bi–O (2.91 to 2.92 Å) contacts, for the two new faces together.", "The values leave out spin–orbit coupling, which takes the crystal's gap from 2.29 to 2.16 eV, and can move both band edges.", "The remaining notes are on the crystal's structure and ground state.", "Without spin–orbit coupling, a wide gap in r²SCAN of an oxide of Bi is typically within about 10% of the measured edge of absorption."]}, "run_times": {"this_property": ["The learned potential PET-OMat, first guess at the structure, which DFT may not use (19 atoms): 12 s on 4 vCPUs (Intel Xeon).", "The learned potential PET-OMat, screening and relaxations of candidate slabs, 3 runs (at most 128 atoms): from 3.8 min (1 face) to 11 min (14 faces) on 16 vCPUs (AMD EPYC), summing to 19 min.", "r²SCAN relaxation in a fixed cell (57 atoms, 6 k-points, cell with vacuum, 10 steps): 2.9 min on 16 vCPUs (Intel Xeon).", "r²SCAN relaxation in a fixed cell (114 atoms, 3 k-points, cell with vacuum, 10 steps): 6 s on one H100 GPU.", "r²SCAN single point, 4 runs: from 11 s (19 atoms, 45 k-points) to 69 s (57 atoms, 9 k-points, cell with vacuum) on 4 vCPUs, summing to 2.6 min.", "r²SCAN single point (114 atoms, 3 k-points, cell with vacuum): 60 s on 16 vCPUs (AMD EPYC).", "r²SCAN relaxation in a fixed cell, 6 runs (cell with vacuum): from 33 s (76 atoms, 6 k-points, 5 steps) to 3.9 min (171 atoms, 3 k-points, 14 steps) on 16 vCPUs (AMD EPYC), summing to 11 min.", "r²SCAN single point, 16 runs: from 12 s (57 atoms, 4 k-points, cell with vacuum) to 10 min (114 atoms, 45 k-points, cell with vacuum) on 16 vCPUs (AMD EPYC), summing to 40 min.", "r²SCAN single point (19 atoms, 36 k-points): 16 s on 4 vCPUs (AMD EPYC).", "r²SCAN single point with band energies, 2 runs (cell with vacuum): 58 s (76 atoms, 9 k-points, bands at 20 k-points) and 2.9 min (171 atoms, 3 k-points, bands at 11 k-points) on 16 vCPUs (AMD EPYC).", "r²SCAN single point with band energies, 2 runs (19 atoms, bands at 1 k-point): 8 s (3×3×3 k-mesh) and 11 s (54 k-points) on 4 vCPUs (AMD EPYC).", "HSE06 single point with band energies (19 atoms, 54 k-points, bands at 2 k-points): 29 s on 16 vCPUs (AMD EPYC).", "HSE06 single point, 3 runs (cell with vacuum): from 74 s (57 atoms, 4 k-points) to 3.0 min (114 atoms, 2 k-points) on 16 vCPUs (AMD EPYC), summing to 5.8 min.", "Together these used 23 vCPU-hours and 6 s of an H100.", "These runs were for 6 cuts of its faces together."]}}